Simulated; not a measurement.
{"formula": "Ba2HfZrS6", "space_group": "Fm-3m", "property": "dielectric response", "method": {"name": "r²SCAN perturbation theory for the field, and r²SCAN+rVV10 finite displacements for the vibrations, at 0 K", "program": "dft", "known_error": "In our tests against measurements, in r²SCAN, electronic permittivities over 5, in transition metals' compounds, were typically 16% too high (12 crystals)."}, "notes": ["In our tests on crystals that have gaps under 1.5 eV and no Pb or Bi, the electronic permittivity was up to 40% off.", "The indices and the reflectance, at normal incidence, hold well below the gap and above the vibrations, and the polarisability is by Clausius and Mossotti's relation.", "Tensors have x along a and y in the plane of a and b, and a Born tensor is that of the atom at its site's listed position, with a row for each direction of the field.", "The listed frequencies are harmonic, at Γ and transverse, with each degenerate set given once, and a negative one is imaginary. Stability away from Γ wasn't calculated.", "The values leave out spin–orbit coupling."], "caution": "Some of these results are doubtful; see the notes after them.", "values": {"static_permittivity": null, "electronic_permittivity": 8.28, "ionic_permittivity": null, "refractive_index": 2.88, "principal_refractive_indices": [2.878, 2.878, 2.878], "birefringence": 0.0, "reflectance_below_the_gap": 0.235, "electronic_polarisability_Å3_per_formula_unit": 42.1, "static_permittivity_tensor": null, "electronic_permittivity_tensor": [[8.28, 0, 0], [0, 8.28, 0], [0, 0, 8.28]], "born_charges_e": [{"site": "Ba", "mean": 2.89}, {"site": "Hf", "mean": 7.75}, {"site": "Zr", "mean": 7.91}, {"site": "S", "mean": -3.57, "tensor": [[-6.32, 0, 0], [0, -2.2, 0], [0, 0, -2.2]]}], "infrared_active_frequencies_cm-1": [51, 61, 202, 341], "permittivity_that_each_adds": null, "other_optical_frequencies_cm-1": [-98, 51, 81, 196, 305, 471], "highest_polar_longitudinal_frequency_cm-1": 429}, "structure": {"cell": {"a": 9.99}, "sites": [["Ba", "8c", 0.25, 0.25, 0.25], ["Hf", "4a", 0, 0, 0], ["Zr", "4b", 0.5, 0.5, 0.5], ["S", "24e", 0.249, 0, 0]], "relaxed_in": "r²SCAN+rVV10", "starting_structure": "a calculated one from the Alexandria database"}, "ground_state": {"method": "r²SCAN+rVV10", "program": "dft", "energy_above_hull_meV_per_atom": 32, "magnetic_order": "none"}, "notes_on_the_results": {"notes": ["The least direct gap is only 0.86 eV in r²SCAN+rVV10, whose gaps are usually too narrow, so the electronic permittivity and the figures that grow with it may be too large. In our tests r²SCAN's ε∞ was 7% above measurement in GaAs, but 29% in Cu₂O, whose band edge has d states.", "The static permittivity is too unsure to count as a result. A vibration at Γ is imaginary, at 98i cm⁻¹, so in r²SCAN+rVV10 the crystal would distort, unless zero-point motion or heat holds it. The ions' response holds only at a minimum. Moving the atoms along the vibration at 98i cm⁻¹ would lower the space group to I4/m, R-3 or C2/m, or further, depending on how its components are combined. As calculated, the static permittivity would be 146.", "The lowest optical vibration's kinetic energy is 100% S, and the highest one's 100% S.", "The structure's symmetry forbids piezoelectricity.", "The remaining notes are on the crystal's structure and ground state.", "At its size, the gap in r²SCAN+rVV10 is typically 20 to 40% too narrow, by our tests, and can be under half the real one."]}, "run_times": {"this_property": ["r²SCAN+rVV10 finite-difference Γ-point phonons with their ground state (10 atoms, 5×5×5 k-mesh): 39 s on 16 vCPUs (Intel Xeon).", "r²SCAN DFPT permittivity and Born charges with their ground state (10 atoms, 5×5×5 k-mesh, further k-points of its own for the field's response): 19 s on 16 vCPUs (AMD EPYC).", "Together these used 15 vCPU-minutes."]}}